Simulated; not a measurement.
{"fragment": "Cu(CF3C(O)CC(CF3)O)", "formula": "CuC5O2F6", "face": "θ-CuAl₂(001)", "about": "Part of a network of reactions for the thermal atomic layer deposition of CuAl2 on itself. The slab was cut from the crystal at rev-vdW-DF2's lattice (a = 6.044, c = 4.870 Å), and is 7.1 Å thick, with its lowest 55% of atoms held and Al outermost. In rev-vdW-DF2 it had the lowest surface energy of 29 endings of 9 low-index faces that aren't polar, each in its smallest cell, at chemical potentials midway between those of the film's equilibria with its two neighbouring solids. In rev-vdW-DF2's tests of this slab with Cl, CO and an adatom, a finer k-mesh than the energies' moved an energy of adsorption by up to 0.07 eV (5.8%), a wider cell (where the site was the same) by 0.02 eV (1.8%), and more held layers by 0.10 eV (8.0%), where the percentages are of those energies' mean size. The film is taken to be this form of the crystal, though it may grow in another, or be amorphous.", "method": "Plane-wave PAW DFT. rev-vdW-DF2 made the structures and vibrations, from starts that learned potentials proposed, and r²SCAN+rVV10, optB88-vdW and RPBE are single points on those structures. optB88-vdW is close kin to rev-vdW-DF2, so their agreement shows little, and RPBE has no dispersion, so it binds large fragments too weakly. A star marks what is adsorbed. Each fragment is alone in its cell on a clean face, where a film that grows is crowded and rough. Energies are electronic, with no zero-point energy unless they say so. The slab is Al80Cu30, with its lowest 60 atoms held, in a cell of 1.83 nm² by 25 Å, with a dipole correction. Its k-mesh is 2×2 shifted for structures and 3×3 for energies, which are extrapolated from a Gaussian smearing of 0.2 eV. Each energy had a search for lower electronic states. rev-vdW-DF2's also tested for a magnet, and the other methods have spin only where it found one. Free molecules and solids were relaxed in rev-vdW-DF2 too, in cells and meshes of their own, and each method has one cutoff for them and the slab. Atoms count as bonded within 1.22 times the sum of their covalent radii plus 0.1 Å, and hollows of different stacking aren't told apart. Wavenumbers are with the slab held still, so by the reduced mass the stretch of a bond to one of its atoms is too low, by up to about half where that atom is much the lighter.", "search": "The learned potential PET-MAD relaxed 112 starts, which were made by docking it at random sites. It then tried 96 changes to the lowest. Another learned potential relaxed 144 more starts. DFT relaxed 4 of the proposed structures.", "known_errors": ["Against 9 binding energies of H, O and small molecules on Ru, Rh and Ir, derived from measurements, the mean absolute error was 0.33 eV (29% of the mean size) in rev-vdW-DF2, 0.49 (43%) in r²SCAN+rVV10, 0.33 (29%) in optB88-vdW and 0.29 (25%) in RPBE. In rev-vdW-DF2, all of them were too strong. RPBE's error is mostly that of NH₃ and two alkanes, which it binds too weakly or not at all. In rev-vdW-DF2, 7 differences between them of over 0.2 eV (0.61 on average) were 25% off, and 100% had the right sign. So rev-vdW-DF2 missed our pass mark (0.2 eV and 25%, with differences under 50% off and 85% right in sign). Trends between faces are barely tested. No measured case had a halogen, a precursor or a large ligand, or was on Mo or a compound.", "In all 26 whole reactions that were checked against tabulated enthalpies (of metal halides, carbonyls and RuO₄), all four methods put the way from the gaseous precursor to the film too far uphill, by a mean 1.6 to 1.9 eV a molecule (47% to 57% of the mean size). Their spread doesn't show this error, and how it's shared among the steps is unknown.", "A random 75 early fragments were searched again, about three times as hard and from another seed. In rev-vdW-DF2 that found a state over 0.1 eV lower (3% of a mean formation energy) in 6 of them, by at most 0.8 eV. The larger ones among them had had about 50 to 65 starts on PET-MAD, where later ones have 112."], "first_starts_that_became_something_else_on_PET-MAD": {"Cu(CF2C(O)CC(CF3)O)* + F*": 27, "Cu(CF2C(O)CC(CF2)O)* + 2 F*": 7, "Cu(CF3CCC(CF3)O)* + O*": 3, "Cu(CC(O)CC(CF3)O)* + 3 F*": 2, "others": 4}, "formation_energy_eV": {"reaction": "Cu(solid) + 2 H2O(g) + 5 CH4(g) + 6 HF(g) → Cu(CF3C(O)CC(CF3)O)* + 15 H2(g)", "rev-vdW-DF2": 7.97, "r²SCAN+rVV10": 8.72, "optB88-vdW": 7.46, "RPBE": 10.74, "range": "3.28 eV, 38% of their mean size (1.26 eV without RPBE)", "signs": "agree"}, "in_rev-vdW-DF2": {"bonded": "Cu to 4 Al and 1 Cu; O to 2 Al; C to 1 Al; O to 1 Al", "bonds_to_the_slab_Å": {"Cu1–Cu(s)": [2.42], "Cu1–Al(s)": [2.49, 2.54, 2.6, 2.69], "O2–Al(s)": [1.85, 1.85], "C4–Al(s)": [2.01], "O6–Al(s)": [1.79]}, "own_bonds_Å": {"Cu1–C3": 2.06, "O2–C3": 1.54, "C3–C4": 1.47, "C4–C5": 1.37, "C5–O6": 1.34, "C5–C7": 1.53, "C7–F8": 1.37, "C7–F9": 1.35, "C7–F10": 1.35, "C3–C11": 1.51, "C11–F12": 1.35, "C11–F13": 1.37, "C11–F14": 1.36}, "bader_charge_e": -3.43, "bader_charges_e": {"Cu1": -0.46, "O2": -1.43, "C3": 0.12, "C4": -0.63, "C5": 0.62, "O6": -1.35, "C7": 1.74, "F8": -0.62, "F9": -0.62, "F10": -0.63, "C11": 1.72, "F12": -0.63, "F13": -0.64, "F14": -0.62}, "work_function_eV": {"clean": 4.06, "with_it": 4.9}, "d_band_centre_of_the_bonded_atoms_when_clean_eV": -3.81, "largest_move_of_a_slab_atom_Å": 0.42, "poses_and_their_eV_above_it_on_the_structures_mesh": [["Cu to 4 Al and 1 Cu; O to 2 Al; C to 1 Al; O to 1 Al", 0.0], ["Cu to 4 Al and 1 Cu; O to 2 Al (×2); C to 1 Al (×3)", 0.08], ["Cu to 5 Al and 2 Cu; O to 1 Al (×2); C to 1 Al (×2)", 0.16], ["Cu to 3 Al and 1 Cu; O to 2 Al; C to 1 Al (×2); O to 1 Al", 0.34]], "structure_Å": "Cu1 0.00 0.00 1.37; O2 2.68 1.22 1.17; C3 1.89 0.33 2.14; C4 2.34 -1.05 1.93; C5 3.06 -2.01 2.58; O6 3.39 -3.17 1.99; C7 3.69 -1.93 3.97; F8 4.86 -1.22 3.91; F9 4.00 -3.15 4.46; F10 2.90 -1.32 4.87; C11 1.93 1.12 3.43; F12 1.14 0.58 4.38; F13 1.48 2.40 3.22; F14 3.18 1.26 3.96; Cu(s) 0.01 -0.13 -1.05; Al(s) -1.86 1.22 0.16; Al(s) 1.24 1.75 0.12; Al(s) -1.32 -1.93 0.22; Al(s) 1.74 -1.61 0.09; Al(s) 4.08 0.67 0.09; Al(s) 3.91 -3.68 0.35"}, "run_times": ["a search for a fragment's poses with the learned potential PET-MAD (124 atoms): 1,792 s on 16 vCPUs (Intel Xeon).", "relaxations with a learned potential, and not DFT (124 atoms): 40 s on one shared H100.", "rev-vdW-DF2 relaxation of a slab, 5 runs (110 to 124 atoms): 31 to 504 s each on 16 vCPUs (AMD EPYC, Intel Xeon).", "rev-vdW-DF2 single point on a slab, with a search for lower electronic states, 4 runs (110 to 124 atoms): 31 to 329 s each on 16 vCPUs (AMD EPYC).", "r²SCAN+rVV10 single point on a slab, with a search for lower electronic states, 2 runs (110 to 124 atoms): 165 to 276 s each on 16 vCPUs (AMD EPYC).", "optB88-vdW single point on a slab, with a search for lower electronic states, 2 runs (110 to 124 atoms): 66 to 138 s each on 16 vCPUs (AMD EPYC).", "RPBE single point on a slab, with a search for lower electronic states, 2 runs (110 to 124 atoms): 41 to 102 s each on 16 vCPUs (AMD EPYC).", "rev-vdW-DF2 force constants of an adsorbate by finite differences in the DFT code, 3 runs (124 atoms): 882 to 934 s each on 16 vCPUs (AMD EPYC)."]}